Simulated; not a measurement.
{"formula": "La3Au2As4", "space_group": "C2/m", "property": "relaxed structure and formation energy", "method": {"name": "r²SCAN+rVV10", "program": "dft"}, "notes": ["The values with spin–orbit coupling rest on a further run, with no atom moved. All the others leave it out.", "The hull is built from a list of measured and predicted phases of these elements, in the same method. Most of those were relaxed by a learned potential and then loosely by DFT, which in a few left the potential's cell as it was.", "In our tests the cohesive energies of 22 transition metals missed by 0.4 eV per atom on average, and a compound carries its elements' errors in proportion.", "The states at the Fermi level are averaged over about 0.1 eV.", "A label such as La1 counts that element's sites, in the structure's order.", "The formation energy is relative to double hcp La, fcc Au and grey As.", "Our list of phases has no other structure of this formula, so none was compared."], "values": {"formation_energy_eV_per_atom": -1.162, "energy_above_hull_meV_per_atom": 74, "cohesive_energy_eV_per_atom": 4.78, "band_gap_eV": 0.0, "states_at_fermi_level_per_eV_per_atom": 0.3, "unenhanced_sommerfeld_coefficient_mJ_per_K2_per_mol_of_atoms": 0.7, "density_g_per_cm3": 8.32, "volume_Å3_per_atom": 24.63, "magnetic_order": "none", "formation_energy_with_spin_orbit_eV_per_atom": -1.164, "band_gap_with_spin_orbit_eV": 0.0, "states_at_fermi_level_with_spin_orbit_per_eV_per_atom": 0.3, "dimensions_of_bonding": 3, "is_polar": false, "nearest_neighbours_Å": {"Au–As": 2.56, "La–As": 2.99}, "neighbours": {"La1": "6 As (4 at 3.01 and 2 at 3.23 Å) and 4 Au at 3.50 Å [LaAs₆ octahedron]", "La2": "7 As (3 at 2.99, 2 at 3.23 and 2 at 3.32 Å), 1 Au at 3.37 Å and 1 La at 3.96 Å [3 more Au at 3.85 to 3.94 Å]", "Au": "4 As (1 at 2.56, 2 at 2.61 and 1 at 3.21 Å), 2 Au at 3.16 Å and 3 La (1 at 3.37 and 2 at 3.50 Å)", "As1": "3 Au (2 at 2.61 and 1 at 3.21 Å, the nearest two 107° apart), 1 As at 3.10 Å and 5 La (3 at 3.23 and 2 at 3.32 Å)", "As2": "1 Au at 2.56 Å and 5 La (3 at 2.99 and 2 at 3.01 Å)"}, "lowest_mixture_of_other_formulas": [{"formula": "La2AuAs3", "space_group": "Pnma", "share_of_atoms": 0.667, "formation_energy_eV_per_atom": -1.243, "structure_is_by_analogy": true}, {"formula": "LaAs", "space_group": "Fm-3m", "share_of_atoms": 0.222, "formation_energy_eV_per_atom": -1.834, "structure_is_from": "the Materials Project"}, {"formula": "Au", "share_of_atoms": 0.111}], "energy_above_that_mixture_meV_per_atom": 74}, "structure": {"cell": {"a": 14.033, "b": 4.197, "c": 8.887, "beta": 122.12}, "sites": [["La", "2a", 0, 0, 0], ["La", "4i", 0.3538, 0, 0.27], ["Au", "4i", 0.3385, 0, 0.6354], ["As", "4i", 0.0686, 0, 0.4089], ["As", "4i", 0.3239, 0, 0.9109]], "relaxed_in": "r²SCAN+rVV10", "before_relaxation": {"source": "a calculated one from the Alexandria database", "space_group": "C2/m", "cell": {"a": 14.113, "b": 4.228, "c": 8.906, "beta": 121.65}, "sites": [["La", "2a", 0, 0, 0], ["La", "4i", 0.351, 0, 0.2678], ["Au", "4i", 0.3372, 0, 0.6327], ["As", "4i", 0.0653, 0, 0.4126], ["As", "4i", 0.3255, 0, 0.9129]]}}, "notes_on_the_results": {"notes": ["DFT reaches this structure both by itself and after a learned potential has taken the relaxation's first steps. No distortion of lower symmetry was looked for, except any that an order of spins or orbitals brings, so the crystal may be unstable against one.", "Through its 6 As, La1 shares edges with 8 La and 4 Au, and corners with 8 La (La–As–La 139 to 165°) and 2 Au. Through its 7 As, La2 shares faces with 3 La, edges with 7 La and 4 Au, and corners with 4 La and 7 Au. Through its 4 As, Au shares edges with 6 La and 2 Au, and corners with 8 La and 2 Au (Au–As–Au 107°).", "No lower state came from starting with parallel spins."], "on_the_method": {"known_error": "On compounds with a large volume per atom in our tests, it missed measured formation enthalpies by 0.06 eV per atom and volumes by 1.7% on average. Its competing phases and elements may have used any of our builds. Put on one zero, their energies agreed within 0.13 meV per atom in nine of ten, but about one magnetic run in fifty ended in another state."}}, "run_times": {"relaxation_and_ground_state": ["The learned potential PET-MAD, first guess at the structure, which DFT may not use (9 atoms): 13 s on 4 vCPUs (AMD EPYC).", "r²SCAN+rVV10 single point, 3 runs (9 atoms): from 16 s (48 k-points, spin-polarised) to 18 s (160 k-points, light settings) on 4 vCPUs (Intel Xeon), summing to 50 s.", "r²SCAN+rVV10 single point, 3 runs (9 atoms): from 7 s to 29 s (both of those: 160 k-points, spin-polarised, light settings) on 16 vCPUs (AMD EPYC), summing to 49 s.", "r²SCAN+rVV10 relaxation, 2 runs (9 atoms): 8 s (81 k-points, 6 steps) and 21 s (189 k-points, 10 steps) on 16 vCPUs (AMD EPYC).", "r²SCAN+rVV10 single point with band energies (9 atoms, 225 k-points, bands at 315 k-points): 22 s on 16 vCPUs (Intel Xeon).", "r²SCAN+rVV10 single point with density of states (9 atoms, 108 k-points, 864-point k-mesh for the density of states): 14 s on 16 vCPUs (AMD EPYC).", "r²SCAN+rVV10+SOC single point with density of states (9 atoms, 108 k-points, 864-point k-mesh for the density of states): 44 s on 16 vCPUs (AMD EPYC).", "Together these used 46 vCPU-minutes."]}}